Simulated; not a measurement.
{"series": "Crystals in P6_3/mmc with 2 C, 2 S and 4 X in the primitive cell: Hall coefficients", "what_changes": "the element X, and at times its site or the structure's type", "about": "These values are gathered from the members' own records, and the series may have further members that aren't given here. A pair of members is compared in the methods that have both. The methods disagree on it if two put it in opposite orders, each by more than any stated margin, and it's otherwise too close to tell if one is within that margin. Signs are counted likewise. A percentage is null where the mean size is within the margin. Agreement between methods doesn't show that they're right.", "quantities": [{"quantity": "the mean weak-field Hall coefficient at 295 K, for equal mean free paths, in 1e-10 m³/C", "methods_and_checks": ["Plane-wave PAW DFT, on perfect crystals at zero pressure, some of which may really be disordered, or stable only at another pressure or temperature. The main method is r²SCAN. Every method takes the main one's 0 K lattice. The transport is semiclassical, and the scattering isn't calculated: all states are assumed to have equal paths. The mean is a third of the Hall tensor's trace, and is negative for electrons. Our Hall coefficients missed their lab check, which was fixed beforehand for equal paths. In 15 nonmagnetic compounds at room temperature, two of them silicides and none an aluminide, the main method's differed from the measured ones by a median 59%, with one sign wrong, and 5 of 14 elements' signs were wrong too. For equal times the compounds' differed by 57%, with no sign wrong. With the phonons' own scattering they differed by 39%, with no sign wrong, in the 14 that gave a value. Most of the measurements are of films or were read off figures, and three doubtful ones were left out. Other studies of three of our worst misses, which we looked for only afterwards, differ from those used by up to tenfold and lie nearer to ours, so these figures may overstate our errors up to twofold."], "members": [{"member": "Ti2CS (P6_3/mmc)", "r²SCAN": -16.2, "PBEsol": -16.2, "LAK": -16.4, "HSE06": -17.8}, {"member": "Zr2CS (P6_3/mmc)", "note": "In r²SCAN its ρλ differs 2-fold between directions, so a polycrystal's Hall coefficient can lie far from this mean.", "r²SCAN": -18.0, "PBEsol": -18.9, "LAK": -17.5, "HSE06": -17.8, "r²SCAN with spin–orbit coupling": -19.6}, {"member": "Nb2CS (P6_3/mmc)", "note": "In HSE06 the program warned of a possible lower state, with a gap or unpaired spins, though true metals can get that warning too. None was searched for. For a field along at least one axis, the Hall coefficient's sign depends on the scattering. In r²SCAN its bands' parts of the mean Hall coefficient for equal paths nearly cancel, so unequal scattering could change even its sign. In r²SCAN its ρλ differs 3.2-fold between directions, so a polycrystal's Hall coefficient can lie far from this mean.", "r²SCAN": 0.45, "PBEsol": 0.32, "LAK": 0.438, "HSE06": 0.932, "r²SCAN with spin–orbit coupling": 0.481}], "agreement": {"margin": 0.05, "all methods": {"on_each_member's_sign": {"agree": 3, "disagree": 0}, "on_each_pair's_order": {"agree": 2, "disagree": 0, "too_close_to_tell": 1}}, "PBEsol against r²SCAN": {"on_each_member's_sign": {"agree": 3, "disagree": 0}, "on_each_pair's_order": {"agree": 3, "disagree": 0}, "mean_difference": -0.343, "mean_absolute_difference_as_percent_of_the_mean_size": 3.0, "mean_absolute_difference_in_changes_between_members_as_percent_of_their_mean_size": 4.9}, "LAK against r²SCAN": {"on_each_member's_sign": {"agree": 3, "disagree": 0}, "on_each_pair's_order": {"agree": 3, "disagree": 0}, "mean_difference": 0.096, "mean_absolute_difference_as_percent_of_the_mean_size": 2.1, "mean_absolute_difference_in_changes_between_members_as_percent_of_their_mean_size": 3.8}, "HSE06 against r²SCAN": {"on_each_member's_sign": {"agree": 3, "disagree": 0}, "on_each_pair's_order": {"agree": 2, "disagree": 0, "too_close_to_tell": 1}, "mean_difference": -0.306, "mean_absolute_difference_as_percent_of_the_mean_size": 6.6, "mean_absolute_difference_in_changes_between_members_as_percent_of_their_mean_size": 11.3}, "r²SCAN with spin–orbit coupling against r²SCAN": {"on_each_member's_sign": {"agree": 2, "disagree": 0}, "on_each_pair's_order": {"agree": 1, "disagree": 0}, "mean_difference": -0.785, "mean_absolute_difference_as_percent_of_the_mean_size": 8.8, "mean_absolute_difference_in_changes_between_members_as_percent_of_their_mean_size": 8.8}}}, {"quantity": "the mean weak-field Hall coefficient at 295 K, for equal relaxation times, in 1e-10 m³/C", "methods_and_checks": ["Plane-wave PAW DFT, on perfect crystals at zero pressure, some of which may really be disordered, or stable only at another pressure or temperature. The main method is r²SCAN. Every method takes the main one's 0 K lattice. The transport is semiclassical, and the scattering isn't calculated: all states are assumed to have equal times. The mean is a third of the Hall tensor's trace, and is negative for electrons. Our Hall coefficients missed their lab check, which was fixed beforehand for equal paths. In 15 nonmagnetic compounds at room temperature, two of them silicides and none an aluminide, the main method's differed from the measured ones by a median 59%, with one sign wrong, and 5 of 14 elements' signs were wrong too. For equal times the compounds' differed by 57%, with no sign wrong. With the phonons' own scattering they differed by 39%, with no sign wrong, in the 14 that gave a value. Most of the measurements are of films or were read off figures, and three doubtful ones were left out. Other studies of three of our worst misses, which we looked for only afterwards, differ from those used by up to tenfold and lie nearer to ours, so these figures may overstate our errors up to twofold."], "members": [{"member": "Ti2CS (P6_3/mmc)", "r²SCAN": -16.1, "PBEsol": -17.9, "LAK": -15.3, "HSE06": -16.1}, {"member": "Zr2CS (P6_3/mmc)", "note": "In r²SCAN its ρλ differs 2-fold between directions, so a polycrystal's Hall coefficient can lie far from this mean.", "r²SCAN": -18.0, "PBEsol": -19.5, "LAK": -17.2, "HSE06": -17.7, "r²SCAN with spin–orbit coupling": -19.5}, {"member": "Nb2CS (P6_3/mmc)", "note": "In HSE06 the program warned of a possible lower state, with a gap or unpaired spins, though true metals can get that warning too. None was searched for. For a field along at least one axis, the Hall coefficient's sign depends on the scattering. In r²SCAN its bands' parts of the mean Hall coefficient for equal paths nearly cancel, so unequal scattering could change even its sign. In r²SCAN its ρλ differs 3.2-fold between directions, so a polycrystal's Hall coefficient can lie far from this mean.", "r²SCAN": 0.724, "PBEsol": 0.701, "LAK": 0.385, "HSE06": 0.682, "r²SCAN with spin–orbit coupling": 0.765}], "agreement": {"margin": 0.05, "all methods": {"on_each_member's_sign": {"agree": 3, "disagree": 0}, "on_each_pair's_order": {"agree": 3, "disagree": 0}}, "PBEsol against r²SCAN": {"on_each_member's_sign": {"agree": 3, "disagree": 0}, "on_each_pair's_order": {"agree": 3, "disagree": 0}, "mean_difference": -1.11, "mean_absolute_difference_as_percent_of_the_mean_size": 9.5, "mean_absolute_difference_in_changes_between_members_as_percent_of_their_mean_size": 9.5}, "LAK against r²SCAN": {"on_each_member's_sign": {"agree": 3, "disagree": 0}, "on_each_pair's_order": {"agree": 3, "disagree": 0}, "mean_difference": 0.42, "mean_absolute_difference_as_percent_of_the_mean_size": 5.6, "mean_absolute_difference_in_changes_between_members_as_percent_of_their_mean_size": 6.1}, "HSE06 against r²SCAN": {"on_each_member's_sign": {"agree": 3, "disagree": 0}, "on_each_pair's_order": {"agree": 3, "disagree": 0}, "mean_difference": 0.086, "mean_absolute_difference_as_percent_of_the_mean_size": 1.0, "mean_absolute_difference_in_changes_between_members_as_percent_of_their_mean_size": 1.8}, "r²SCAN with spin–orbit coupling against r²SCAN": {"on_each_member's_sign": {"agree": 2, "disagree": 0}, "on_each_pair's_order": {"agree": 1, "disagree": 0}, "mean_difference": -0.73, "mean_absolute_difference_as_percent_of_the_mean_size": 8.2, "mean_absolute_difference_in_changes_between_members_as_percent_of_their_mean_size": 8.2}}}, {"quantity": "the transverse magnetoresistance at 295 K, in 10 T and for a path of 10 nm, in %", "methods_and_checks": ["Plane-wave PAW DFT, on perfect crystals at zero pressure, some of which may really be disordered, or stable only at another pressure or temperature. The main method is r²SCAN. Every method takes the main one's 0 K lattice. The transport is semiclassical, and the scattering isn't calculated: all states are assumed to have equal paths. It's a mean over three axes at right angles, and has no lab check."], "members": [{"member": "Ti2CS (P6_3/mmc)", "r²SCAN": 4.7, "PBEsol": 4.6, "LAK": 4.6, "HSE06": 5.0}, {"member": "Zr2CS (P6_3/mmc)", "r²SCAN": 3.2, "PBEsol": 3.3, "LAK": 3.1, "HSE06": 3.1, "r²SCAN with spin–orbit coupling": 3.4}, {"member": "Nb2CS (P6_3/mmc)", "note": "In HSE06 the program warned of a possible lower state, with a gap or unpaired spins, though true metals can get that warning too. None was searched for.", "r²SCAN": 2.0, "PBEsol": 2.0, "LAK": 1.9, "HSE06": 1.7, "r²SCAN with spin–orbit coupling": 2.3}], "agreement": {"margin": 0.01, "all methods": {"on_each_member's_sign": {"agree": 3, "disagree": 0}, "on_each_pair's_order": {"agree": 3, "disagree": 0}}, "PBEsol against r²SCAN": {"on_each_member's_sign": {"agree": 3, "disagree": 0}, "on_each_pair's_order": {"agree": 3, "disagree": 0}, "mean_difference": 0.0, "mean_absolute_difference_as_percent_of_the_mean_size": 2.0, "mean_absolute_difference_in_changes_between_members_as_percent_of_their_mean_size": 7.4}, "LAK against r²SCAN": {"on_each_member's_sign": {"agree": 3, "disagree": 0}, "on_each_pair's_order": {"agree": 3, "disagree": 0}, "mean_difference": -0.1, "mean_absolute_difference_as_percent_of_the_mean_size": 3.0, "mean_absolute_difference_in_changes_between_members_as_percent_of_their_mean_size": 0.0}, "HSE06 against r²SCAN": {"on_each_member's_sign": {"agree": 3, "disagree": 0}, "on_each_pair's_order": {"agree": 3, "disagree": 0}, "mean_difference": -0.0333, "mean_absolute_difference_as_percent_of_the_mean_size": 7.1, "mean_absolute_difference_in_changes_between_members_as_percent_of_their_mean_size": 22.2}, "r²SCAN with spin–orbit coupling against r²SCAN": {"on_each_member's_sign": {"agree": 2, "disagree": 0}, "on_each_pair's_order": {"agree": 1, "disagree": 0}, "mean_difference": 0.25, "mean_absolute_difference_as_percent_of_the_mean_size": 9.6, "mean_absolute_difference_in_changes_between_members_as_percent_of_their_mean_size": 8.3}}}]}